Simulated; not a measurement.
{"material": "amorphous Si₀.₉Ti₀.₁O₁.₇₁N₀.₁₉ on Si₃Ge", "family": "amorphous insulators on silicon, germanium and other cubic channels", "design": {"channel": "Si3Ge", "host": "Si", "guest": "Ti", "share": 0.1, "nitrogen": 0.1}, "what": "one periodic stack of amorphous Si₀.₉Ti₀.₁O₁.₇₁N₀.₁₉ and Si₃Ge(001), with two interfaces", "formula": "Ti5Ge24N10O93Si105", "method": "A stack is periodic, with two abrupt interfaces on Si₃Ge(001), and has no native oxide, interlayer, hydrogen or fixed charge. The insulator has just enough extra anions to take the electrons of the faces' cut bonds. The channel is an unstrained, ordered cell of eight atoms, and not a random alloy. The insulator was melted and quenched between the faces by the learned potential PET-MAD, with every mass set to 25 u, under restraints that keep the channel whole, its back bonds free of anions, the anions apart and the film unpolarised. Then r²SCAN relaxed it for up to about eight steps at one k-point, with the channel's inner planes held, and lined up the two sides by the potentials at their atoms. The insulator's edges are medians over 6 cells of the glass alone, which PET-MAD quenched and r²SCAN relaxed. They are from PBE0 with 1/ε∞ of exact exchange, in one snapshot of PET-MAD's zero-point and 300 K vibrations. The channel's edges are HSE06's at r²SCAN's lattice, with the valence edge raised as spin–orbit coupling raises r²SCAN's. The code is our DFT code, but for the channel's lattice and spin–orbit shift and the glass's ε∞, which are VASP's.", "check_against_measurements": {"summary": "This method failed its check, against internal photoemission from one group on 12 channels and photoemission from seven groups on silicon. Between channels, a change in the insulator's conduction edge over the channel's valence edge was 0.68 eV off (root mean square), where 0.5 was allowed and predicting no change gives 0.70. A change of insulator was 0.69 eV off for electrons, against 0.64, and 0.87 for holes, against 0.92. Without silica, both were about twice as far off as predicting no change. Against internal photoemission, the conduction edges of insulators other than silica lay 0.5 eV too low on silicon, on average, and 0.5 eV too high on germanium. Barriers for holes were 0.7 eV too high on average, and Al₂O₃'s and HfO₂'s on silicon 0.9 to 2.3 eV too high. Nine of the alloy channels weren't compared, SiGe among them. The channel's gap, which the barrier for electrons subtracts, is unchecked, as are the density, the permittivity and the bonds.", "properties": {}}, "caveats": ["The potential feels no long-range field, and it sets where the ions near the interface end up, and so the interface's dipole. Melting eight pairs again in r²SCAN moved their mean barriers by up to 0.7 eV, and the standard errors leave that out.", "A stack has a gap if r²SCAN gives it over 0.3 eV at its one k-point. The others are averaged in, and the mean is unsound if they are the majority.", "By our own rule, a cell is partly crystallised if its cations' strongest Bragg peak is over half a perfect crystal's. Glassy ones have 0.15 to 0.4 of it, and some lie between.", "The hybrid's gaps of these glasses can miss those of real films by about 2 eV either way. Silica's is 9.9 eV against a measured 8.9 (Afanas'ev and Stesmans, 2000)."], "against_photoemission": "This very pair wasn't compared. In the check's SiO₂ on Si, the insulator's conduction edge over the channel's valence edge is 0.11 eV below the median of 3 series of measurements (whose values span 0.2 eV), and the barrier for holes is 1.13 eV above the median of 5 series of measurements (whose values span 0.5 eV). Nitrogen moves the valence edge, and this design may miss by another amount.", "this_stack": {"electron_barrier_ev": 2.306, "hole_barrier_ev": 4.2, "r2scan_gap_at_one_k_point_ev": 0.762}, "mean_of_all_stacks": {"electron_barrier_ev": null, "hole_barrier_ev": null, "percent_with_a_gap": 40.0}, "partly_crystallised": false, "strongest_bragg_peak_of_the_cations": 0.185, "mean_atom_of_the_channel_faces": {"bonds_to_insulator_anions": 1.938, "bonds_to_insulator_cations": 0.062, "bonds_along_the_face": 0.0, "share_with_under_four_bonds": 0.062}, "largest_force_left_ev_angstrom": 0.054, "quench_ps": 13.8, "structure_from_learned_potential": {"lattice_angstrom": [[10.99, 0.0, 0.0], [0.0, 10.99, 0.0], [0.0, 0.0, 32.201]], "sites_fractional": [["Si", 0.9759, 0.9685, 0.4301], ["Si", 0.2734, 0.2723, 0.43], ["Si", 0.0026, 0.5329, 0.4282], ["Si", 0.2141, 0.7314, 0.4281], ["Si", 0.5141, 0.0486, 0.4299], ["Si", 0.7327, 0.2343, 0.4231], ["Si", 0.4515, 0.4856, 0.4318], ["Si", 0.7597, 0.7764, 0.4254], ["Ge", 0.1133, 0.3728, 0.391], ["Si", 0.381, 0.1447, 0.3827], ["Ge", 0.1165, 0.8733, 0.3836], ["Si", 0.3598, 0.6252, 0.3861], ["Ge", 0.6125, 0.3839, 0.3882], ["Si", 0.8774, 0.12, 0.3862], ["Ge", 0.6093, 0.8852, 0.3883], ["Si", 0.8691, 0.6353, 0.3833], ["Si", 0.9985, 0.2475, 0.3436], ["Ge", 0.2524, 0.0044, 0.3432], ["Si", 0.9975, 0.7494, 0.3396], ["Ge", 0.2417, 0.4953, 0.3426], ["Si", 0.5049, 0.257, 0.3398], ["Ge", 0.7478, 0.9986, 0.3422], ["Si", 0.494, 0.7483, 0.3441], ["Ge", 0.7469, 0.5015, 0.3426], ["Si", 0.1236, 0.1264, 0.2986], ["Si", 0.3764, 0.3736, 0.2986], ["Si", 0.1236, 0.6264, 0.2986], ["Si", 0.3764, 0.8736, 0.2986], ["Si", 0.6236, 0.1264, 0.2986], ["Si", 0.8764, 0.3736, 0.2986], ["Si", 0.6236, 0.6264, 0.2986], ["Si", 0.8764, 0.8736, 0.2986], ["Si", 0.9986, 0.0014, 0.2569], ["Si", 0.2514, 0.2486, 0.2569], ["Si", 0.9986, 0.5014, 0.2569], ["Si", 0.2514, 0.7486, 0.2569], ["Si", 0.4986, 0.0014, 0.2569], ["Si", 0.7514, 0.2486, 0.2569], ["Si", 0.4986, 0.5014, 0.2569], ["Si", 0.7514, 0.7486, 0.2569], ["Ge", 0.1236, 0.3736, 0.2143], ["Si", 0.3764, 0.1264, 0.2143], ["Ge", 0.1236, 0.8736, 0.2143], ["Si", 0.3764, 0.6264, 0.2143], ["Ge", 0.6236, 0.3736, 0.2143], ["Si", 0.8764, 0.1264, 0.2143], ["Ge", 0.6236, 0.8736, 0.2143], ["Si", 0.8764, 0.6264, 0.2143], ["Si", 0.9986, 0.2486, 0.1706], ["Ge", 0.2514, 0.0014, 0.1706], ["Si", 0.9986, 0.7486, 0.1706], ["Ge", 0.2514, 0.5014, 0.1706], ["Si", 0.4986, 0.2486, 0.1706], ["Ge", 0.7514, 0.0014, 0.1706], ["Si", 0.4986, 0.7486, 0.1706], ["Ge", 0.7514, 0.5014, 0.1706], ["Si", 0.1236, 0.1264, 0.128], ["Si", 0.3764, 0.3736, 0.128], ["Si", 0.1236, 0.6264, 0.128], ["Si", 0.3764, 0.8736, 0.128], ["Si", 0.6236, 0.1264, 0.128], ["Si", 0.8764, 0.3736, 0.128], ["Si", 0.6236, 0.6264, 0.128], ["Si", 0.8764, 0.8736, 0.128], ["Si", 0.996, 0.0021, 0.0852], ["Si", 0.2515, 0.2413, 0.0886], ["Si", 0.0012, 0.5027, 0.0855], ["Si", 0.2459, 0.7539, 0.086], ["Si", 0.4981, 0.0023, 0.0866], ["Si", 0.757, 0.2449, 0.0863], ["Si", 0.4987, 0.5035, 0.0889], ["Si", 0.758, 0.7484, 0.0832], ["Ge", 0.1177, 0.3554, 0.0482], ["Si", 0.3827, 0.1371, 0.0437], ["Ge", 0.1358, 0.8959, 0.0414], ["Si", 0.372, 0.6221, 0.0479], ["Ge", 0.622, 0.3718, 0.0485], ["Si", 0.8731, 0.1193, 0.0403], ["Ge", 0.6257, 0.8797, 0.044], ["Si", 0.9054, 0.6402, 0.0382], ["Si", 0.0026, 0.2415, 0.9978], ["Ge", 0.2944, 0.0035, 0.9895], ["Si", 0.0355, 0.7783, 0.9922], ["Ge", 0.2747, 0.4576, 0.0108], ["Si", 0.4944, 0.2664, 0.0013], ["Ge", 0.6906, 0.0537, 0.9985], ["Si", 0.4754, 0.7667, 0.009], ["Ge", 0.7586, 0.5019, 0.0109], ["N", 0.2563, 0.01, 0.5298], ["Si", 0.5761, 0.3164, 0.6953], ["O", 0.9137, 0.757, 0.6184], ["Si", 0.1582, 0.5647, 0.7744], ["Ti", 0.7181, 0.3092, 0.7833], ["O", 0.6568, 0.2829, 0.5344], ["Si", 0.0652, 0.3901, 0.7139], ["O", 0.7676, 0.763, 0.6832], ["O", 0.5152, 0.5817, 0.4644], ["O", 0.7275, 0.0934, 0.6038], ["Si", 0.3848, 0.648, 0.7959], ["Si", 0.5999, 0.031, 0.8351], ["O", 0.3226, 0.7629, 0.8191], ["O", 0.0628, 0.5899, 0.9047], ["Ti", 0.94, 0.7887, 0.564], ["O", 0.4253, 0.6516, 0.6033], ["Si", 0.6173, 0.6342, 0.4945], ["Si", 0.3351, 0.0915, 0.4967], ["Si", 0.7412, 0.8378, 0.7827], ["O", 0.4111, 0.5825, 0.6787], ["O", 0.8978, 0.139, 0.9052], ["O", 0.2072, 0.5933, 0.7286], ["O", 0.9113, 0.1804, 0.5629], ["Si", 0.1753, 0.6006, 0.9377], ["N", 0.1146, 0.8985, 0.7876], ["Si", 0.3288, 0.5973, 0.6379], ["Si", 0.7155, 0.0959, 0.6538], ["O", 0.1578, 0.4975, 0.9733], ["O", 0.5966, 0.5953, 0.7302], ["Si", 0.368, 0.4211, 0.9274], ["Si", 0.0017, 0.3859, 0.8108], ["O", 0.5778, 0.6179, 0.8988], ["O", 0.9632, 0.2886, 0.7108], ["Si", 0.64, 0.5819, 0.7781], ["O", 0.7381, 0.4747, 0.7799], ["O", 0.3464, 0.981, 0.7832], ["Si", 0.1969, 0.2126, 0.832], ["O", 0.9002, 0.4167, 0.5466], ["O", 0.714, 0.6989, 0.7928], ["Si", 0.6148, 0.4182, 0.5439], ["Si", 0.3963, 0.1198, 0.7808], ["O", 0.9724, 0.5074, 0.8359], ["O", 0.4281, 0.0073, 0.4685], ["Si", 0.1176, 0.6404, 0.6921], ["Si", 0.8672, 0.2746, 0.9225], ["O", 0.6722, 0.9096, 0.8195], ["O", 0.1351, 0.3453, 0.8272], ["O", 0.4853, 0.389, 0.9], ["O", 0.7932, 0.2715, 0.4693], ["O", 0.0414, 0.7513, 0.7144], ["O", 0.2673, 0.2215, 0.6474], ["O", 0.8599, 0.9148, 0.8876], ["Si", 0.6561, 0.8541, 0.6945], ["O", 0.4942, 0.0044, 0.8694], ["O", 0.9465, 0.8641, 0.9647], ["Si", 0.8129, 0.0697, 0.5641], ["O", 0.2487, 0.8007, 0.4703], ["O", 0.1333, 0.1338, 0.7963], ["N", 0.8008, 0.5318, 0.8918], ["O", 0.6413, 0.3307, 0.8344], ["O", 0.655, 0.9668, 0.664], ["Ti", 0.6433, 0.4082, 0.8817], ["N", 0.3567, 0.3832, 0.4592], ["O", 0.7037, 0.5082, 0.5094], ["Si", 0.8509, 0.051, 0.8677], ["O", 0.0411, 0.5108, 0.6853], ["O", 0.6866, 0.5376, 0.9647], ["O", 0.2428, 0.3599, 0.9108], ["O", 0.7382, 0.9822, 0.9518], ["N", 0.3305, 0.5792, 0.9238], ["O", 0.8933, 0.2974, 0.8026], ["O", 0.2006, 0.3361, 0.7127], ["Si", 0.3739, 0.9466, 0.8923], ["O", 0.813, 0.3361, 0.6158], ["O", 0.0995, 0.212, 0.9594], ["O", 0.0458, 0.9832, 0.4735], ["O", 0.5141, 0.5832, 0.8074], ["O", 0.1559, 0.1729, 0.8787], ["O", 0.6207, 0.195, 0.6709], ["Si", 0.9228, 0.3147, 0.5826], ["O", 0.8748, 0.9382, 0.5616], ["O", 0.7155, 0.1008, 0.8559], ["O", 0.6651, 0.7236, 0.6112], ["O", 0.6764, 0.8923, 0.7418], ["O", 0.9267, 0.5055, 0.4712], ["O", 0.875, 0.6563, 0.5347], ["Si", 0.5658, 0.6397, 0.5875], ["O", 0.2616, 0.9503, 0.8585], ["N", 0.6215, 0.1478, 0.4501], ["N", 0.6288, 0.4905, 0.5898], ["O", 0.5143, 0.7063, 0.9655], ["Si", 0.1218, 0.2769, 0.9132], ["N", 0.583, 0.1614, 0.9799], ["O", 0.2635, 0.3415, 0.547], ["O", 0.3732, 0.8665, 0.9998], ["O", 0.3598, 0.1668, 0.7334], ["Ti", 0.2214, 0.3253, 0.6034], ["O", 0.4767, 0.4343, 0.5291], ["O", 0.8886, 0.8382, 0.7748], ["O", 0.5399, 0.1068, 0.7958], ["O", 0.2041, 0.6725, 0.6522], ["Si", 0.7146, 0.6178, 0.9224], ["O", 0.8625, 0.8746, 0.4395], ["O", 0.849, 0.1099, 0.675], ["Si", 0.6934, 0.1904, 0.4961], ["Si", 0.3154, 0.257, 0.695], ["Si", 0.4526, 0.6782, 0.9207], ["Si", 0.0254, 0.7894, 0.7648], ["O", 0.9335, 0.0441, 0.8263], ["Si", 0.89, 0.1597, 0.7206], ["Si", 0.4819, 0.6668, 0.7111], ["O", 0.0566, 0.3303, 0.6026], ["O", 0.1133, 0.6255, 0.4403], ["Si", 0.8275, 0.8795, 0.935], ["O", 0.1452, 0.7284, 0.962], ["O", 0.6512, 0.4222, 0.6714], ["Si", 0.8639, 0.5233, 0.5155], ["O", 0.409, 0.8046, 0.901], ["O", 0.4338, 0.3374, 0.6849], ["N", 0.9875, 0.357, 0.9029], ["O", 0.2792, 0.5423, 0.8009], ["O", 0.7079, 0.7204, 0.4697], ["Si", 0.791, 0.7033, 0.6386], ["O", 0.0669, 0.6681, 0.7898], ["O", 0.3286, 0.0145, 0.9345], ["Si", 0.2586, 0.8956, 0.8112], ["O", 0.7623, 0.7487, 0.9354], ["O", 0.8152, 0.5596, 0.6407], ["O", 0.2775, 0.4681, 0.6214], ["O", 0.7732, 0.1817, 0.7485], ["O", 0.3996, 0.7057, 0.75], ["O", 0.4235, 0.202, 0.5141], ["O", 0.0919, 0.8027, 0.5491], ["O", 0.3379, 0.2072, 0.8174], ["O", 0.7339, 0.0721, 0.5213], ["O", 0.5263, 0.788, 0.6876], ["O", 0.9782, 0.0609, 0.7428], ["Ti", 0.1614, 0.9014, 0.5075], ["Si", 0.3718, 0.3408, 0.5124], ["Si", 0.7266, 0.4479, 0.6302], ["N", 0.3931, 0.3717, 0.9782], ["Si", 0.9527, 0.5031, 0.8861], ["O", 0.8816, 0.2981, 0.9735], ["O", 0.5668, 0.6812, 0.5383], ["O", 0.2414, 0.1709, 0.4655], ["Si", 0.0312, 0.0327, 0.789], ["O", 0.5905, 0.3221, 0.7446], ["O", 0.0599, 0.4465, 0.7644], ["O", 0.7274, 0.3041, 0.9134]]}, "structure_after_r2scan": {"lattice_angstrom": [[10.99, 0.0, 0.0], [0.0, 10.99, 0.0], [0.0, 0.0, 32.201]], "sites_fractional": [["Si", 0.9802, 0.9657, 0.4292], ["Si", 0.278, 0.2669, 0.4283], ["Si", 0.0089, 0.5306, 0.4259], ["Si", 0.2186, 0.7274, 0.4267], ["Si", 0.5184, 0.0421, 0.4278], ["Si", 0.7366, 0.2298, 0.4215], ["Si", 0.4591, 0.48, 0.4298], ["Si", 0.7669, 0.7728, 0.4242], ["Ge", 0.1161, 0.3684, 0.3907], ["Si", 0.3858, 0.1417, 0.3815], ["Ge", 0.1213, 0.872, 0.3833], ["Si", 0.3639, 0.6211, 0.3859], ["Ge", 0.6177, 0.3802, 0.3875], ["Si", 0.8811, 0.1176, 0.3857], ["Ge", 0.6122, 0.8787, 0.3882], ["Si", 0.8742, 0.6333, 0.382], ["Si", 0.9988, 0.2465, 0.3427], ["Ge", 0.254, 0.0047, 0.3424], ["Si", 0.9999, 0.7511, 0.339], ["Ge", 0.2427, 0.4944, 0.3422], ["Si", 0.5063, 0.2571, 0.3389], ["Ge", 0.7484, 0.9972, 0.342], ["Si", 0.4947, 0.7464, 0.3433], ["Ge", 0.7485, 0.5018, 0.3417], ["Si", 0.1236, 0.1264, 0.2986], ["Si", 0.3764, 0.3736, 0.2986], ["Si", 0.1236, 0.6264, 0.2986], ["Si", 0.3764, 0.8736, 0.2986], ["Si", 0.6236, 0.1264, 0.2986], ["Si", 0.8764, 0.3736, 0.2986], ["Si", 0.6236, 0.6264, 0.2986], ["Si", 0.8764, 0.8736, 0.2986], ["Si", 0.9986, 0.0014, 0.2569], ["Si", 0.2514, 0.2486, 0.2569], ["Si", 0.9986, 0.5014, 0.2569], ["Si", 0.2514, 0.7486, 0.2569], ["Si", 0.4986, 0.0014, 0.2569], ["Si", 0.7514, 0.2486, 0.2569], ["Si", 0.4986, 0.5014, 0.2569], ["Si", 0.7514, 0.7486, 0.2569], ["Ge", 0.1236, 0.3736, 0.2143], ["Si", 0.3764, 0.1264, 0.2143], ["Ge", 0.1236, 0.8736, 0.2143], ["Si", 0.3764, 0.6264, 0.2143], ["Ge", 0.6236, 0.3736, 0.2143], ["Si", 0.8764, 0.1264, 0.2143], ["Ge", 0.6236, 0.8736, 0.2143], ["Si", 0.8764, 0.6264, 0.2143], ["Si", 0.9986, 0.2486, 0.1706], ["Ge", 0.2514, 0.0014, 0.1706], ["Si", 0.9986, 0.7486, 0.1706], ["Ge", 0.2514, 0.5014, 0.1706], ["Si", 0.4986, 0.2486, 0.1706], ["Ge", 0.7514, 0.0014, 0.1706], ["Si", 0.4986, 0.7486, 0.1706], ["Ge", 0.7514, 0.5014, 0.1706], ["Si", 0.1236, 0.1264, 0.128], ["Si", 0.3764, 0.3736, 0.128], ["Si", 0.1236, 0.6264, 0.128], ["Si", 0.3764, 0.8736, 0.128], ["Si", 0.6236, 0.1264, 0.128], ["Si", 0.8764, 0.3736, 0.128], ["Si", 0.6236, 0.6264, 0.128], ["Si", 0.8764, 0.8736, 0.128], ["Si", 0.9971, 0.0012, 0.0845], ["Si", 0.25, 0.2402, 0.0878], ["Si", 0.0024, 0.5016, 0.0852], ["Si", 0.247, 0.7532, 0.0854], ["Si", 0.4993, 0.9998, 0.0859], ["Si", 0.7575, 0.2462, 0.0858], ["Si", 0.4998, 0.5025, 0.0887], ["Si", 0.7574, 0.7504, 0.0831], ["Ge", 0.1175, 0.3555, 0.0464], ["Si", 0.3852, 0.138, 0.0434], ["Ge", 0.1372, 0.8954, 0.0397], ["Si", 0.3723, 0.6199, 0.0472], ["Ge", 0.6216, 0.3716, 0.047], ["Si", 0.8734, 0.1189, 0.0395], ["Ge", 0.627, 0.8791, 0.0418], ["Si", 0.9074, 0.6424, 0.0379], ["Si", 0.0022, 0.24, 0.9963], ["Ge", 0.3013, 0.0008, 0.9889], ["Si", 0.0369, 0.7752, 0.9913], ["Ge", 0.2767, 0.4557, 0.0093], ["Si", 0.4973, 0.264, 0.0], ["Ge", 0.6931, 0.054, 0.9974], ["Si", 0.4762, 0.7629, 0.0082], ["Ge", 0.7565, 0.5081, 0.0121], ["N", 0.2628, 0.0025, 0.5279], ["Si", 0.5806, 0.3036, 0.693], ["O", 0.926, 0.7407, 0.6174], ["Si", 0.1649, 0.5569, 0.7704], ["Ti", 0.7226, 0.3046, 0.7812], ["O", 0.6652, 0.2701, 0.5333], ["Si", 0.0687, 0.3831, 0.7105], ["O", 0.7752, 0.7514, 0.6811], ["O", 0.5247, 0.5734, 0.4628], ["O", 0.7337, 0.089, 0.601], ["Si", 0.3902, 0.6421, 0.7929], ["Si", 0.6024, 0.0237, 0.8323], ["O", 0.3265, 0.7561, 0.816], ["O", 0.0647, 0.5874, 0.903], ["Ti", 0.9477, 0.7771, 0.5628], ["O", 0.4352, 0.6402, 0.6006], ["Si", 0.628, 0.624, 0.4924], ["Si", 0.3405, 0.0837, 0.4943], ["Si", 0.7466, 0.8332, 0.7786], ["O", 0.4172, 0.572, 0.676], ["O", 0.9011, 0.1363, 0.9016], ["O", 0.2145, 0.5838, 0.7247], ["O", 0.9238, 0.1673, 0.5615], ["Si", 0.177, 0.5976, 0.9363], ["N", 0.1171, 0.8917, 0.7856], ["Si", 0.3371, 0.5867, 0.6346], ["Si", 0.7191, 0.0858, 0.651], ["O", 0.1597, 0.493, 0.9712], ["O", 0.6016, 0.5851, 0.7271], ["Si", 0.3705, 0.4171, 0.926], ["Si", 0.0068, 0.382, 0.8084], ["O", 0.58, 0.6119, 0.898], ["O", 0.9646, 0.2834, 0.708], ["Si", 0.6457, 0.5763, 0.7749], ["O", 0.744, 0.4692, 0.7771], ["O", 0.3479, 0.9739, 0.7811], ["Si", 0.1995, 0.2067, 0.8305], ["O", 0.9114, 0.4031, 0.5432], ["O", 0.7199, 0.6941, 0.7885], ["Si", 0.6242, 0.4062, 0.5416], ["Si", 0.3981, 0.1124, 0.7785], ["O", 0.9786, 0.5037, 0.8335], ["O", 0.4313, 0.9986, 0.4658], ["Si", 0.1253, 0.6331, 0.6882], ["Si", 0.8695, 0.2709, 0.9197], ["O", 0.6778, 0.9051, 0.8154], ["O", 0.1397, 0.3399, 0.8246], ["O", 0.4878, 0.3858, 0.8982], ["O", 0.7978, 0.2654, 0.4678], ["O", 0.0522, 0.7461, 0.7107], ["O", 0.2768, 0.2096, 0.6442], ["O", 0.8609, 0.9107, 0.886], ["Si", 0.6631, 0.8436, 0.6906], ["O", 0.4967, 0.995, 0.8664], ["O", 0.9476, 0.8562, 0.9624], ["Si", 0.8216, 0.0598, 0.5621], ["O", 0.2549, 0.7964, 0.4691], ["O", 0.1343, 0.126, 0.7958], ["N", 0.8028, 0.5297, 0.8887], ["O", 0.6433, 0.3279, 0.8316], ["O", 0.664, 0.9531, 0.6588], ["Ti", 0.6451, 0.4063, 0.8792], ["N", 0.3638, 0.3766, 0.457], ["O", 0.7129, 0.4967, 0.5072], ["Si", 0.8522, 0.0455, 0.8654], ["O", 0.0461, 0.5048, 0.6824], ["O", 0.6979, 0.533, 0.9629], ["O", 0.2458, 0.3556, 0.9091], ["O", 0.7438, 0.9818, 0.9509], ["N", 0.3325, 0.5751, 0.9223], ["O", 0.8979, 0.2939, 0.8004], ["O", 0.2027, 0.3266, 0.7082], ["Si", 0.3765, 0.941, 0.8909], ["O", 0.8235, 0.3251, 0.6129], ["O", 0.101, 0.21, 0.9581], ["O", 0.05, 0.9776, 0.4731], ["O", 0.5204, 0.5792, 0.8045], ["O", 0.159, 0.1692, 0.8773], ["O", 0.6195, 0.1781, 0.6697], ["Si", 0.9333, 0.3033, 0.5799], ["O", 0.8797, 0.9265, 0.5622], ["O", 0.716, 0.0944, 0.8538], ["O", 0.676, 0.7108, 0.6091], ["O", 0.6811, 0.887, 0.7377], ["O", 0.9323, 0.4972, 0.4684], ["O", 0.8837, 0.643, 0.5339], ["Si", 0.5763, 0.6277, 0.5852], ["O", 0.2642, 0.9422, 0.8569], ["N", 0.6281, 0.1391, 0.4482], ["N", 0.6385, 0.4787, 0.5875], ["O", 0.5169, 0.6976, 0.9653], ["Si", 0.1242, 0.2737, 0.9118], ["N", 0.5846, 0.1589, 0.9776], ["O", 0.2738, 0.3308, 0.5447], ["O", 0.3738, 0.8595, 0.9955], ["O", 0.3616, 0.1588, 0.7311], ["Ti", 0.2312, 0.3136, 0.6004], ["O", 0.4867, 0.4235, 0.5266], ["O", 0.8941, 0.8315, 0.7698], ["O", 0.5416, 0.099, 0.7932], ["O", 0.2125, 0.663, 0.6483], ["Si", 0.7182, 0.6143, 0.9206], ["O", 0.8662, 0.8729, 0.4392], ["O", 0.8508, 0.1021, 0.6732], ["Si", 0.7006, 0.1797, 0.494], ["Si", 0.3198, 0.2477, 0.6919], ["Si", 0.4553, 0.6733, 0.9203], ["Si", 0.0317, 0.7828, 0.761], ["O", 0.9317, 0.0358, 0.8232], ["Si", 0.8931, 0.1539, 0.7184], ["Si", 0.4876, 0.6575, 0.708], ["O", 0.0664, 0.3214, 0.6005], ["O", 0.1167, 0.6237, 0.4401], ["Si", 0.828, 0.8762, 0.9335], ["O", 0.1467, 0.724, 0.9613], ["O", 0.6602, 0.4044, 0.6686], ["Si", 0.8731, 0.5117, 0.5132], ["O", 0.4132, 0.8, 0.9004], ["O", 0.4386, 0.3286, 0.6831], ["N", 0.9901, 0.3541, 0.9006], ["O", 0.2857, 0.535, 0.7971], ["O", 0.7185, 0.7115, 0.4684], ["Si", 0.801, 0.6898, 0.6368], ["O", 0.0735, 0.6605, 0.7853], ["O", 0.3315, 0.0113, 0.9329], ["Si", 0.261, 0.8888, 0.8095], ["O", 0.758, 0.748, 0.9333], ["O", 0.8218, 0.5461, 0.6401], ["O", 0.2868, 0.4564, 0.6189], ["O", 0.7774, 0.1755, 0.7469], ["O", 0.4055, 0.6987, 0.7468], ["O", 0.4321, 0.1927, 0.5112], ["O", 0.0983, 0.794, 0.5483], ["O", 0.3398, 0.1999, 0.8151], ["O", 0.7469, 0.062, 0.5185], ["O", 0.5332, 0.7775, 0.6842], ["O", 0.9836, 0.0569, 0.7405], ["Ti", 0.1659, 0.894, 0.5061], ["Si", 0.381, 0.3316, 0.5095], ["Si", 0.7355, 0.4346, 0.6278], ["N", 0.3952, 0.3694, 0.9767], ["Si", 0.9558, 0.5004, 0.8837], ["O", 0.8827, 0.2923, 0.9705], ["O", 0.5781, 0.6703, 0.5364], ["O", 0.2464, 0.1657, 0.4641], ["Si", 0.033, 0.0257, 0.787], ["O", 0.5953, 0.3141, 0.7424], ["O", 0.0662, 0.4388, 0.7612], ["O", 0.7303, 0.3008, 0.9097]]}, "definitions": "The barrier for holes is the channel's valence edge less the insulator's, and that for electrons is the insulator's conduction edge less the channel's. By our own rule, the glass's valence edge passes over one filled level for every 20 anions, which in oxides usually puts it 0.2 to 0.7 eV under the highest, and with nitrogen can put it further. Its conduction edge passes over up to as many empty levels that are spread over fewer than ten atoms.", "notes_on_the_results": {"why_null": "Most of this design's stacks have no gap, so charge can cross their interfaces and pin the line-up. The mean barriers are left null, as are those of each stack with no gap."}, "run_times": ["r²SCAN and HSE06 on the channel's crystal in our DFT code (8 atoms): 120 s on 16 vCPUs (Intel Xeon).", "melt, quench and vibrations of the glass with PET-MAD, 6 runs (116 atoms): 2,760 to 3,113 s each on 4 vCPUs (AMD EPYC).", "r²SCAN relaxation of the glass in our DFT code, 6 runs (116 atoms): 142 to 260 s each on 16 vCPUs (AMD EPYC).", "levels of the glass in our DFT code, once with HSE06 and twice with dielectric-dependent PBE0, 6 runs (116 atoms): 180 to 379 s each on 16 vCPUs (AMD EPYC, Intel Xeon).", "melt and quench of the insulator on the channel with PET-MAD, 10 runs (237 atoms): 1,111 to 1,862 s each on 16 vCPUs (AMD EPYC).", "r²SCAN relaxation of the stack in our DFT code, 10 runs (237 atoms): 158 to 699 s each on 16 vCPUs (AMD EPYC, Intel Xeon)."]}